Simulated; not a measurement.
{"formula": "HgTcF6", "space_group": "C2/m", "property": "relaxed structure and formation energy", "method": {"name": "r²SCAN+rVV10", "program": "our DFT code", "known_error": "On layered crystals in our tests, it missed measured formation enthalpies by 0.08 eV per atom and volumes by 1.9% on average; but in 131 F-rich crystals, r²SCAN+rVV10, mostly without a U, made every volume smaller than the measured one, by 6% on average. Its competing phases and elements may have used any of our builds. Put on one zero, their energies agreed within 0.13 meV per atom in nine of ten, but about one magnetic run in fifty ended in another state."}, "notes": ["The values with spin–orbit coupling rest on a further run, with no atom moved and the spins started along c. All the others leave it out. In our tests on six compounds, our DFT code and VASP differed by 0.01 eV per atom on average in the coupling's effect on the formation energy.", "The hull is built from a list of measured and predicted phases of these elements, in the same method. Most of those were relaxed by a learned potential and then loosely by DFT, which in a few left the potential's cell as it was.", "In our tests the cohesive energies of 22 transition metals missed by 0.4 eV per atom on average, and a compound carries its elements' errors in proportion.", "The density takes Tc's mass number as 98.", "A label such as F1 counts that element's sites, in the structure's order.", "The formation energy is relative to solid Hg, hcp Tc and F₂ molecules.", "Our list of phases has no other structure of this formula, so none was compared.", "Technetium has no stable isotope, so this crystal is radioactive.", "Its gap is called direct or indirect in the zone of the magnetic cell, which is twice as large as the crystal's primitive cell and folds its bands.", "Without a U, the gap in r²SCAN+rVV10 of a compound with moments on an open d shell can be several times too narrow.", "r²SCAN+rVV10 can choose the wrong magnetic order, or give one to a crystal that really has none."], "structure": {"cell": {"a": 5.541, "b": 7.826, "c": 5.091, "beta": 100.27}, "sites": [["Hg", "2a", 0, 0, 0], ["Tc", "2d", 0, 0.5, 0.5], ["F", "4i", 0.2153, 0, 0.6702], ["F", "8j", 0.1683, 0.3369, 0.7564]], "relaxed_in": "r²SCAN+rVV10", "before_relaxation": {"source": "a calculated one from the Alexandria database", "space_group": "C2/m", "cell": {"a": 5.593, "b": 8.492, "c": 5.396, "beta": 101.7}, "sites": [["Hg", "2a", 0, 0, 0], ["Tc", "2d", 0, 0.5, 0.5], ["F", "4i", 0.2425, 0, 0.6981], ["F", "8j", 0.1916, 0.3477, 0.7348]]}}, "values": {"formation_energy_eV_per_atom": -2.131, "energy_above_hull_meV_per_atom": 0, "cohesive_energy_eV_per_atom": 3.72, "band_gap_eV": 1.75, "gap_is_direct": false, "least_direct_gap_eV": 1.82, "density_g_per_cm3": 6.31, "volume_Å3_per_atom": 13.57, "magnetic_order": "antiferromagnetic", "kind_of_order_is_decided_in_this_method": true, "net_moment_μB_per_formula_unit": 0.0, "formation_energy_with_spin_orbit_eV_per_atom": -2.12, "band_gap_with_spin_orbit_eV": 1.75, "dimensions_of_bonding": 2, "is_polar": false, "nearest_neighbours_Å": {"Tc–F": 1.93, "Hg–F": 2.23}, "neighbours": {"Hg": "6 F (2 at 2.23 and 4 at 2.39 Å)", "Tc": "6 F (2 at 1.93 and 4 at 1.94 Å) [TcF₆ octahedron, angles 82 to 98°]", "F1": "1 Tc at 1.93 Å and 1 Hg at 2.23 Å (Tc–F–Hg 158°)", "F2": "1 Tc at 1.94 Å and 1 Hg at 2.39 Å (Tc–F–Hg 103°)"}, "shortest_distances_of_other_pairs_Å": {"Hg–Tc": 3.41}, "lowest_mixture_of_other_formulas": [{"formula": "TcF4", "space_group": "Fdd2", "share_of_atoms": 0.625, "formation_energy_eV_per_atom": -2.39, "structure_is_from": "our own calculations"}, {"formula": "HgF2", "space_group": "Pnma", "share_of_atoms": 0.375, "formation_energy_eV_per_atom": -1.662, "structure_is_from": "the Materials Project"}], "energy_above_that_mixture_meV_per_atom": -13}, "notes_on_the_results": {"notes": ["DFT reaches this structure both by itself and after a learned potential has taken the relaxation's first steps. No distortion of lower symmetry was looked for, except any that an order of spins or orbitals brings, so the crystal may be unstable against one.", "Through its 6 F, Hg shares edges with 2 Tc, and corners with 2 Tc. Through its 6 F, Tc shares edges with 2 Hg, and corners with 2 Hg.", "The strongest bonds, judged by their lengths, form layers, and the shortest contact between those is F–F at 2.69 Å.", "The HgF₂ in the mixture lies 8 meV per atom below a measured form, which is in space group Fm-3m (COD 1010580)."]}, "run_times": {"relaxation_and_ground_state": ["The learned potential PET-MAD, first guess at the structure, which DFT may not use (8 atoms): 13 s on 4 vCPUs (Intel Xeon).", "Our DFT code, r²SCAN+rVV10 single point, 11 runs: from 6 s (8 atoms, 84 k-points, spin-polarised) to 16 s (8 atoms, 192 k-points, spin-polarised, light settings) on 4 vCPUs (AMD EPYC), summing to 94 s.", "Our DFT code, r²SCAN+rVV10 single point, 6 runs (spin-polarised, light settings): from 5 s (16 atoms, 80 k-points) to 8 s (16 atoms, 96 k-points) on 16 vCPUs, summing to 38 s.", "Our DFT code, r²SCAN+rVV10 relaxation, 6 runs (spin-polarised): from 4 s (8 atoms, 60 k-points, 2 steps) to 16 s (8 atoms, 180 k-points, 10 steps) on 16 vCPUs (AMD EPYC), summing to 62 s.", "Our DFT code, r²SCAN+rVV10 single point with band energies, 3 runs (16 atoms, spin-polarised): from 8 s (30 k-points, bands at 11 k-points) to 25 s (180 k-points, bands at 78 k-points) on 16 vCPUs, summing to 45 s.", "Our DFT code, r²SCAN+rVV10+SOC single point with band energies (16 atoms, 30 k-points, bands at 11 k-points): 15 s on 16 vCPUs (AMD EPYC).", "Together these used 50 vCPU-minutes."]}}